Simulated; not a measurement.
{"formula": "C10H20N6NiO8S2", "space_group": "P-1", "property": "orbital make-up of the electronic states", "method": {"name": "r²SCAN+rVV10, with Löwdin's projections of the states", "program": "our DFT code", "known_error": "In our tests on 61 crystals, our DFT code and VASP agreed within 0.05 eV on a centre and 1 point on a share nine times in ten, but another choice of orbitals often changes a share by 10 to 60% of itself, and typically moves a centre by 0.1 eV, or by 0.3 for an early metal's d and 0.7 for a metal's p."}, "notes": ["Our DFT code projects the states on free atoms' orbitals, made orthogonal by Löwdin's method, and our own script averages over energy, so counts and shares are approximate.", "A shell's centre is the mean energy of the middle 80% of its filled states, over all its element's atoms, and its marks are the means around their 10% and 90% points. Its count includes its share of the bonds, so a formally empty shell has one too.", "Energies are from the valence-band top, and states are counted down to −12 eV. A shell may have gaps between its marks, so its centre is a mean and needn't be a level. Weight in a distant band can pull a mark far out, and the centre too.", "The shares of the highest filled and the lowest empty state are means over any states that are degenerate with them. Those within 0.3 eV can differ, since a flatter band nearby can outweigh that state.", "The rest of the states lies in shells that aren't named, such as most elements' outer s, or in no orbital, as between the atoms. Most metals' empty p shells aren't projected on, so their neighbours' counts and shares take in part of that weight."], "caution": "Some of these results are doubtful; see the notes after them.", "values": {"filled_shells": {"Ni 3d": {"electrons_per_atom": 8.7, "centre_eV": -1.22, "lower_mark_eV": -3.9, "upper_mark_eV": -0.1}, "C 2p": {"electrons_per_atom": 2.2, "centre_eV": -6.1, "lower_mark_eV": -8.9, "upper_mark_eV": -3.4}, "O 2p": {"electrons_per_atom": 4.7, "centre_eV": -4.47, "lower_mark_eV": -8.7, "upper_mark_eV": -1.8}, "N 2p": {"electrons_per_atom": 3.8, "centre_eV": -6.82, "lower_mark_eV": -10.5, "upper_mark_eV": -1.8}, "H 1s": {"electrons_per_atom": 0.5, "centre_eV": -7.22, "lower_mark_eV": -10.5, "upper_mark_eV": -3.6}, "S 3p": {"electrons_per_atom": 4.3, "centre_eV": -2.95, "lower_mark_eV": -6.2, "upper_mark_eV": -1.1}}, "shares_within_0.3_eV_of_the_valence_band_top_percent": {"Ni 3d": 60, "S 3p": 29, "N 2p": 7, "C 2p": 2, "O 2p": 1, "the rest": 1}, "shares_within_0.3_eV_of_the_conduction_band_bottom_percent": {"Ni 3d": 49, "S 3p": 25, "N 2p": 14, "C 2p": 1, "H 1s": 1, "the rest": 9}, "shares_of_the_highest_filled_state_percent": {"Ni 3d": 58, "S 3p": 31, "N 2p": 7, "C 2p": 2, "the rest": 1}, "shares_of_the_lowest_empty_state_percent": {"Ni 3d": 51, "S 3p": 24, "N 2p": 14, "C 2p": 2, "H 1s": 1, "the rest": 9}}, "structure": {"cell": {"a": 6.335, "b": 8.218, "c": 8.861, "alpha": 104.66, "beta": 107.13, "gamma": 97.92}, "sites": [["Ni", "1a", 0, 0, 0], ["C", "2i", 0.1293, 0.8864, 0.2964], ["C", "2i", 0.2555, 0.3176, 0.4777], ["C", "2i", 0.294, 0.614, 0.8867], ["C", "2i", 0.3932, 0.5271, 0.0118], ["C", "2i", 0.414, 0.428, 0.4249], ["O", "2i", 0.0425, 0.3013, 0.4144], ["O", "2i", 0.0876, 0.5384, 0.7873], ["O", "2i", 0.3418, 0.2465, 0.5832], ["O", "2i", 0.403, 0.7465, 0.8788], ["N", "2i", 0.0887, 0.1098, 0.7423], ["N", "2i", 0.1839, 0.0418, 0.8722], ["N", "2i", 0.2296, 0.831, 0.4204], ["H", "2i", 0.0324, 0.6056, 0.702], ["H", "2i", 0.1364, 0.7823, 0.4829], ["H", "2i", 0.1894, 0.1524, 0.6788], ["H", "2i", 0.2216, 0.9264, 0.8229], ["H", "2i", 0.2667, 0.4161, 1.0003], ["H", "2i", 0.3352, 0.1272, 0.9522], ["H", "2i", 0.3185, 0.4828, 0.3342], ["H", "2i", 0.3886, 0.8107, 0.4326], ["H", "2i", 0.4376, 0.6197, 0.1356], ["H", "2i", 0.5026, 0.3429, 0.3632], ["S", "2i", 0.279, 0.9581, 0.1834]], "relaxed_in": "r²SCAN+rVV10", "starting_structure": "a measured one from the Crystallography Open Database"}, "ground_state": {"method": "r²SCAN+rVV10", "program": "our DFT code", "energy_above_hull_meV_per_atom": 154, "magnetic_order": "none"}, "notes_on_the_results": {"notes": ["What a shell has below the lowest energy that is counted, as in the 2s bands of N, O and F, is left out, so its count can be short. That limit may run through a band here, so the marks and centres of N 2p and H 1s may depend on it.", "The remaining notes are on the crystal's structure and ground state.", "Its volume ends 6% smaller than in the measured structure from which it began. The calculation leaves out thermal and zero-point expansion.", "In our tests on crystals of molecules, so narrow a gap in r²SCAN+rVV10 was typically 40 to 50% narrower than HSE06's."]}, "run_times": {"this_property": ["Our DFT code, r²SCAN+rVV10 single point with density of states (47 atoms, 60 k-points, 490-point k-mesh for the density of states): 98 s on 16 vCPUs (AMD EPYC)."]}}